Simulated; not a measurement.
{"formula": "YCo2Al10", "space_group": "Cmcm", "property": "surface energy and work function", "of": {"face": "(1 1 0)", "terminations": ["half a plane of Al, with 2 Al at 0.45 Å beneath it as cut", "half a plane of Al, with 2 Al at 1.01 Å beneath it as cut"]}, "method": {"name": "r²SCAN on a slab", "program": "dft", "known_error": "In our r²SCAN tests, work functions were 0.2 eV too low on average and up to 0.7 (37 faces of 16 crystals), and five elements' mean surface energies within 21% of measurement; compounds' are untested."}, "notes": ["The slab has no spin, so any moment that Co would take up at the face is left out.", "The surface stress is rough: in our test on one face of a metal, it went from 0.8 to 1.9 N/m with the mesh and the thickness.", "The cut leaves half of one plane on each side, and a face that ends in a whole plane can have very different values.", "The cut breaks 32.7 Al–Al (2.58 to 2.99 Å), 12.6 Y–Al (3.08 to 3.57 Å), 11.7 Co–Al (2.53 to 2.70 Å) and 3.4 Y–Co (3.37 Å) bonds per nm², for the two new faces together.", "The slab's two sides differ, so its energy and stress are their means, and any pair of numbers is in the order of the terminations.", "The slab is bare and stoichiometric. A learned potential (PET-OMat) chose its cut and starting positions, from which r²SCAN relaxed it, with its middle held. A reconstruction may have been missed, and no other thickness was tried.", "The remaining notes are on the crystal's structure and ground state.", "r²SCAN puts the magnetic metals Cr, Fe and Co too low in energy beside many of their compounds, so one that has been made can seem unstable, most of all where that element is among its competing phases."], "caution": "Some of these results are doubtful; see the notes after them.", "structure": {"cell": {"a": 8.825, "b": 10.083, "c": 8.897}, "sites": [["Y", "4c", 0, 0.1255, 0.25], ["Co", "8d", 0.25, 0.25, 0], ["Al", "8e", 0.2252, 0, 0], ["Al", "8f", 0, 0.1577, 0.5983], ["Al", "8f", 0, 0.3765, 0.052], ["Al", "8g", 0.149, 0.6269, 0.25], ["Al", "8g", 0.2298, 0.3625, 0.25]], "relaxed_in": "r²SCAN", "starting_structure": "a guess, made by putting other elements into another crystal's structure, and relaxing or resizing it with learned potentials", "slab": {"atoms": 104, "thickness_A": 13.3, "surface_cell": {"a": 11.14, "b": 11.14, "gamma": 74.0}}}, "values": {"mean_surface_energy_J_per_m2": 1.45, "work_function_eV": [4.12, 4.12], "mean_tensile_surface_stress_averaged_over_directions_N_per_m": 2.2, "outer_atoms_move_out_from_slab_middle_A": [{"Al": -0.05}, {"Al": {"least": -0.47, "greatest": -0.19}}]}, "ground_state": {"method": "r²SCAN", "program": "dft", "energy_above_hull_meV_per_atom": 2, "magnetic_order": "none"}, "notes_on_the_results": {"notes": ["Relaxing moves Al atoms by up to 1.2 Å, so the values are of a face that has rearranged, and may no longer end as it was cut.", "Another cut of this face gives 1.42 J/m², as the mean of its two sides."]}, "run_times": {"this_property": ["The learned potential PET-OMat, first guess at the structure, which DFT may not use (26 atoms): 11 s on 4 vCPUs (Intel Xeon).", "The learned potential PET-OMat, screening and relaxations of candidate slabs, 4 runs (at most 112 atoms): from 61 s (1 face) to 4.3 min (13 faces) on 16 vCPUs, summing to 11 min.", "r²SCAN relaxation in a fixed cell, 6 runs (cell with vacuum): from 67 s (52 atoms, 36 k-points, 5 steps) to 3.3 min (104 atoms, 18 k-points, 6 steps) on 16 vCPUs, summing to 11 min.", "r²SCAN single point, 11 runs: from 17 s (26 atoms, 648 k-points) to 3.8 min (104 atoms, 45 k-points, cell with vacuum) on 16 vCPUs, summing to 15 min.", "Together these used 9.8 vCPU-hours.", "These runs were for 6 cuts of its faces together."]}}